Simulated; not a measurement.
{"formula": "GdCu4Al8", "space_group": "I4/mmm", "property": "magnetic ground state among collinear orders", "method": {"name": "r²SCAN", "program": "dft", "known_error": "On compounds whose moments are Gd's in our tests, it told rightly whether a magnet has a net moment or is an antiferromagnet in 74 of 88, and gave a net moment to 14 of the 68 antiferromagnets. Its competing phases and elements may have used one too. Put on one zero, their energies agreed within 0.13 meV per atom in nine of ten, but about one magnetic run in fifty ended in another state."}, "notes": ["The moments are spins alone, and a site's is that within a sphere whose radius is about 0.4 of its atom's shortest bond.", "r²SCAN can choose the wrong magnetic order in a metal."], "caution": "Some of these results are doubtful; see the notes after them.", "values": {"magnetic_order": "antiferromagnetic", "kind_of_order_is_decided_in_this_method": true, "net_moment_μB_per_formula_unit": 0.0, "site_moments_μB": {"Gd": [7.14, -7.14]}, "list_of_orders": [{"order": "the ground state's order (spins opposed in none of the Gd–Gd pairs at 5.10 Å and all at 6.69 Å)", "energy_meV_per_magnetic_atom": -1.8}, {"order": "parallel spins", "energy_meV_per_magnetic_atom": 0}, {"order": "spins opposed in none of the Gd–Gd pairs at 5.10 Å and half at 6.69 Å", "energy_meV_per_magnetic_atom": 4.6}, {"order": "spins opposed in all of the Gd–Gd pairs at 5.10 Å and half at 6.69 Å", "energy_meV_per_magnetic_atom": 9.5}]}, "structure": {"cell": {"a": 8.748, "c": 5.1}, "sites": [["Gd", "2a", 0, 0, 0], ["Cu", "8f", 0.25, 0.25, 0.25], ["Al", "8i", 0.3481, 0, 0], ["Al", "8j", 0.2801, 0.5, 0]], "relaxed_in": "r²SCAN", "starting_structure": "a calculated one from the Materials Project"}, "measured": ["The measured magnetic order is antiferromagnetic, on a single crystal, at low temperature (Uhlířová and Sechovský, International Journal of Materials Research, 2009).", "A real order can be non-collinear, or repeat over a longer distance than any of the few arrangements that are calculated."], "ground_state": {"method": "r²SCAN", "program": "dft", "energy_above_hull_meV_per_atom": 0}, "notes_on_the_results": {"notes": ["By their coarse meshes of k-points, the list's energies can be several meV off.", "Spins are parallel out to 5.10 Å, and opposed in all of the Gd–Gd pairs at 6.69 Å and in none at 8.75 Å. The spins form alternating (100) layers, 4.4 Å apart.", "This is the lowest state found from four collinear starts. The list's distances and energies, per Gd, are from rougher runs with fewer k-points, on the structure relaxed from parallel spins. With the full k-points, and relaxed only where that promised a gain, this state lies 5.5 meV per Gd below parallel spins. Relaxing this order promised next to no gain, so its structure is the one to which the parallel start relaxed."]}}